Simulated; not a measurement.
{"formula": "Ba4BiP", "space_group": "P4/mmm", "property": "Bader charges", "method": {"name": "r²SCAN+rVV10, with Bader's analysis of the density", "program": "our DFT code", "known_error": "In our tests on over 100 crystals, our DFT code's and VASP's mean charges of an element differed by 0.01 e in the median, and by about 0.3 e at most, in perchlorates, where our DFT code's match a calculation with all the electrons."}, "notes": ["A Bader charge is not an oxidation state: in a salt it's usually smaller, and in an alloy it also counts how the atoms share the space.", "Our own script averages the atoms' charges, and gives any maximum of the density on a bond between two like atoms of a non-metal or metalloid to those atoms.", "Electrons between the atoms, as in an electride, count as an atom's unless the density has a maximum there.", "The values leave out spin–orbit coupling."], "structure": {"cell": {"a": 5.598, "c": 8.059}, "sites": [["Ba", "4i", 0, 0.5, 0.2759], ["Bi", "1a", 0, 0, 0], ["P", "1d", 0.5, 0.5, 0.5]], "relaxed_in": "r²SCAN+rVV10", "starting_structure": "a calculated one from the Alexandria database"}, "values": {"mean_charges_e": {"Ba": 1.08, "Bi": -2.13, "P": -2.07}, "mean_basin_volumes_Å3": {"Ba": 34.4, "Bi": 67.6, "P": 44.4}, "electrons_outside_the_atoms_per_formula_unit": 0.11}, "ground_state": {"method": "r²SCAN+rVV10", "program": "our DFT code", "energy_above_hull_meV_per_atom": 68, "magnetic_order": "none"}, "notes_on_the_results": {"notes": ["The density has maxima away from the nuclei, whose 0.11 electrons per formula unit belong to no atom."]}, "run_times": {"this_property": ["Our DFT code, r²SCAN+rVV10 single point with Bader charges (6 atoms, 384 k-points): 30 s on 4 vCPUs (Intel Xeon)."]}}